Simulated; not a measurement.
{"formula": "CaMg5Sb4", "space_group": "P-3m1", "property": "phonon spectrum", "method": {"name": "harmonic phonons by finite displacements in r²SCAN+rVV10", "program": "The DFT code for the forces and phonopy 4.13 for the interpolation, with our own scripts for the force constants and sums", "known_error": "In our tests of r²SCAN on insulators without moments, the highest optical frequency at Γ, without any longitudinal shift, was typically 1.3% from the measured one (91 crystals) and the entropy at 298 K 1.2% (62), with nine in ten within about 6 and 4%, but one soft polar mode was 30% too low."}, "notes": ["The force constants are from frozen waves at 4 distinct wavevectors, on a superlattice that is at least 9 Å across.", "The LO–TO splitting is from Born charges and ε∞ found by perturbation theory with r²SCAN.", "The optical frequencies at Γ are without the shift of the longitudinal modes.", "On a superlattice under 10 Å across the displacements may be off by 5% or more, since it has few of the long waves on which they rest.", "The sums over the modes are given whether or not the crystal survives to each temperature, and leave out anharmonicity and thermal expansion.", "An instability between the calculated wavevectors could be missed, as could a weak one to a uniform strain.", "The Debye temperature is that of a Debye spectrum with the same mean frequency, and can lie far from the usual one, which rests on the sound waves.", "The dispersion's lines are in the reciprocal axes of the conventional cell, and run from Γ up to the wave that doubles the primitive cell. A point with * is interpolated, which is least sure for the lowest branches, and can make a real mode imaginary. At ζ = 0 the longitudinal modes have their shift for that direction. On a superlattice under 10 Å across, a low mode with * can be off by half or more, as one was in our test of HfVGe.", "The values leave out spin–orbit coupling.", "The remaining notes are on the crystal's structure and ground state.", "Without spin–orbit coupling, a narrow gap in r²SCAN+rVV10 of a compound of Sb, Te, Hg or Tl can be too wide as well as too narrow.", "With spin–orbit coupling a gap in r²SCAN+rVV10 is usually too narrow, so it needn't be nearer the real one than the gap without."], "values": {"has_imaginary_modes": false, "highest_frequency_cm-1": 300, "optical_frequencies_at_gamma_cm-1": [47, 47, 56, 56, 80, 80, 81, 102, 122, 122, 123, 147, 147, 157, 196, 222, 228, 228, 229, 229, 235, 249, 249, 249, 249, 252, 256], "highest_longitudinal_frequency_at_gamma_cm-1": 268, "frequencies_at_zone_boundary_cm-1": {"A": [22, 22, 31, 31, 48, 51, 69, 69, 73, 73, 116, 117, 122, 122, 147, 147, 200, 203, 228, 228, 228, 229, 229, 231, 249, 249, 249, 249, 258, 258], "L": [46, 50, 68, 69, 82, 83, 83, 85, 108, 112, 119, 120, 120, 126, 144, 148, 150, 167, 198, 200, 206, 206, 221, 221, 248, 249, 261, 267, 288, 295], "M": [48, 48, 57, 75, 84, 84, 86, 91, 107, 109, 119, 119, 119, 129, 145, 147, 150, 166, 197, 202, 202, 210, 220, 222, 247, 249, 262, 273, 275, 300]}, "dispersion_cm-1": {"(ζ, 0, 0)": {"ζ = 0": [0, 0, 0, 47, 47, 56, 56, 80, 80, 81, 102, 121, 123, 138, 147, 157, 157, 196, 222, 228, 228, 229, 235, 247, 249, 249, 249, 252, 256, 268], "ζ = 1/4*": [36, 49, 50, 58, 68, 77, 82, 83, 96, 109, 113, 116, 116, 143, 144, 148, 158, 162, 208, 209, 220, 222, 224, 226, 248, 250, 260, 267, 272, 282], "ζ = 1/2": [48, 48, 57, 75, 84, 84, 86, 91, 107, 109, 119, 119, 119, 129, 145, 147, 150, 166, 197, 202, 202, 210, 220, 222, 247, 249, 262, 273, 275, 300]}, "(ζ, ζ, 0)": {"ζ = 0": [0, 0, 0, 47, 47, 56, 56, 80, 80, 81, 102, 121, 123, 138, 147, 157, 157, 196, 222, 228, 228, 229, 235, 247, 249, 249, 249, 252, 256, 268], "ζ = 1/3*": [68, 70, 70, 81, 81, 83, 103, 107, 108, 108, 110, 114, 114, 136, 136, 141, 156, 156, 190, 190, 198, 198, 232, 242, 261, 261, 261, 266, 274, 274], "ζ = 1/2": [48, 48, 57, 75, 84, 84, 86, 91, 107, 109, 119, 119, 119, 129, 145, 147, 150, 166, 197, 202, 202, 210, 220, 222, 247, 249, 262, 273, 275, 300]}, "(0, 0, ζ)": {"ζ = 0": [0, 0, 0, 47, 47, 56, 56, 80, 80, 81, 102, 121, 121, 123, 147, 147, 196, 210, 222, 228, 228, 229, 229, 235, 249, 249, 249, 249, 256, 260], "ζ = 1/4*": [13, 13, 25, 39, 39, 62, 62, 70, 78, 78, 109, 122, 122, 122, 147, 147, 197, 207, 225, 228, 228, 229, 229, 234, 249, 249, 249, 249, 257, 259], "ζ = 1/2": [22, 22, 31, 31, 48, 51, 69, 69, 73, 73, 116, 117, 122, 122, 147, 147, 200, 203, 228, 228, 228, 229, 229, 231, 249, 249, 249, 249, 258, 258]}}, "density_of_states": {"bin_width_cm-1": 20, "percent_of_modes": [0, 1, 7, 9, 9, 14, 4, 10, 3, 5, 7, 9, 8, 10, 3]}, "mean_frequency_cm-1": 157, "mean_frequency_by_element_cm-1": {"Ca": 149, "Mg": 203, "Sb": 103}, "debye_temperature_of_the_mean_frequency_K": 302, "widest_gap_cm-1": 0, "zero_point_energy_meV_per_atom": 29.3, "vibrational_free_energy_meV_per_atom": {"50 K": 29, "100 K": 24, "200 K": 3, "298 K": -29, "600 K": -171, "1000 K": -418}, "vibrational_entropy_J_per_K_mol_atoms": {"50 K": 4.6, "100 K": 13.2, "200 K": 26.7, "298 K": 35.9, "600 K": 52.8, "1000 K": 65.4}, "isochoric_heat_capacity_J_per_K_mol_atoms": {"50 K": 8.4, "100 K": 16.4, "200 K": 22.1, "298 K": 23.6, "600 K": 24.6, "1000 K": 24.8}, "isochoric_specific_heat_at_298_K_J_per_g_K": 0.363, "mean_on_site_force_constant_N_per_m": {"Ca": 55, "Mg": 65, "Sb": 95}, "rms_displacement_along_one_axis_at_298_K_Å": {"Ca": 0.113, "Mg": 0.125, "Sb": 0.106}, "rms_displacement_along_one_axis_at_0_K_Å": {"Ca": 0.056, "Mg": 0.064, "Sb": 0.041}, "rms_displacement_by_axis_at_298_K_Å": {"Ca": {"c": 0.108, "perpendicular to c": 0.115}, "Mg": {"c": 0.125, "perpendicular to c": 0.126}, "Sb": {"c": 0.102, "perpendicular to c": 0.108}}}, "structure": {"cell": {"a": 4.599, "c": 14.75}, "sites": [["Ca", "1a", 0, 0, 0], ["Mg", "1b", 0, 0, 0.5], ["Mg", "2d", "1/3", "2/3", 0.1907], ["Mg", "2d", "1/3", "2/3", 0.6769], ["Sb", "2d", "1/3", "2/3", 0.3889], ["Sb", "2d", "1/3", "2/3", 0.874]], "relaxed_in": "r²SCAN+rVV10", "starting_structure": "a calculated one, made by putting other elements into a structure from the Materials Project or the Crystallography Open Database and relaxing it with the learned potential PET-OMat"}, "ground_state": {"method": "r²SCAN+rVV10", "program": "dft", "energy_above_hull_meV_per_atom": 5, "magnetic_order": "none"}, "notes_on_the_results": {"notes": ["The zone's boundary is listed only where a wave doubles the cell. The softest mode there has 77% of its kinetic energy on Sb and 14% on Mg, and moves the atoms mostly perpendicular to c.", "The spectrum has no gap wider than 6 cm⁻¹."]}, "run_times": {"this_property": ["r²SCAN+rVV10 single point (10 atoms, 288 k-points): 16 s on 4 vCPUs (AMD EPYC).", "r²SCAN+rVV10 single point, 39 runs: from 18 s (10 atoms, 288 k-points) to 56 s (20 atoms, 144 k-points) on 16 vCPUs, summing to 25 min.", "r²SCAN DFPT permittivity and Born charges with their ground state (10 atoms, 72 k-points, 243-point k-mesh for the density and further k-points of its own for the field's response): 49 s on 16 vCPUs (AMD EPYC).", "phonopy, phonon spectrum and thermal properties from given force constants (10 atoms): 2 s on 4 vCPUs (Intel Xeon).", "phonopy, phonon density of states from given force constants (10 atoms): 2 s on 4 vCPUs (Intel Xeon).", "phonopy, phonon dispersion from given force constants (10 atoms): 1 s on 4 vCPUs (Intel Xeon).", "Together these used 7.0 vCPU-hours."]}}